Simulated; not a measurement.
{"formula": "YVO4", "space_group": "I4_1/amd", "property": "point defect", "of": {"defect": "interstitial H"}, "method": {"name": "DD-RSH-CAM supercell at one k-point, with the atoms relaxed from where r²SCAN left them after a search in PBEsol, and corrected for its size, with r²SCAN's changes of energy in a larger supercell of 96 atoms", "program": "Our DFT code for the hybrid's energies, with VASP 6.6.1 for the search and the defect's orbitals, our DFT code for the band gap and the permittivities, and pydefect 0.10.1 for the correction", "known_error": "This sort of defect wasn't checked systematically, but donors' levels deeper than 0.1 eV were 0.4 eV from measured ones on average, and anion vacancies' 0.2 eV; those tests had no larger supercell and no relaxation in the hybrid. Those checks against measurement, and any on this hybrid's levels in the notes, took its energies from VASP, and weren't repeated with our DFT code's, which are used here."}, "notes": ["Charges from +1 to −1 were calculated, in a supercell of 48 atoms whose images lie 9.5 Å apart. There, at one mean-value k-point, away from Γ, VASP relaxed twelve defect structures with PBEsol, and then, with r²SCAN, the best at each charge that the defect held. A relaxation stops, often at its first step in the second functional, once it is predicted to gain under 4 meV more in the first or 8 meV in the second, and that gain is counted. One that runs out of steps may have up to 50 meV left. The size correction (after Kumagai and Oba) uses a static permittivity of 9.3 to 14.9 by axis.", "Only its likeliest places were calculated, so a lower one may have been missed. Only the nearest neighbours are listed, so longer bonds may be left out.", "The remaining notes are on the crystal's structure and ground state.", "In our tests on thirteen oxides of pentavalent V, the gap in r²SCAN was from 13% narrower than the measured one to 30% wider, and more often wider."], "caution": "The crystal's structure or ground state is in some doubt; see the notes after the results.", "values": {"host_band_gap_eV": 6.41, "stable_charges": [1, 0], "transition_levels": [{"charges": "+1/0", "above_valence_band_eV": 3.57, "below_conduction_band_eV": 2.84}], "capture_of_a_carrier": {"charge_before": 0, "captures": "hole", "zero_phonon_line_eV": 3.57, "relaxation_energy_eV": 1.44, "mean_phonon_energy_meV": 89, "huang_rhys_factor": 16.2, "classical_barrier_to_nonradiative_capture_eV": 0.79, "emission_peak_if_radiative_eV": 2.13, "emission_width_at_300_K_eV": 0.87}}, "structure": {"origin_choice": 2, "cell": {"a": 7.129, "c": 6.284}, "sites": [["Y", "4a", 0, 0.75, 0.125], ["V", "4b", 0, 0.25, 0.375], ["O", "16h", 0, 0.066, 0.2014]], "relaxed_in": "r²SCAN", "starting_structure": "a measured one from the Crystallography Open Database"}, "ground_state": {"method": "r²SCAN", "program": "our DFT code", "energy_above_hull_meV_per_atom": 0, "magnetic_order": "none"}, "notes_on_the_results": {"notes": ["VASP then relaxed the perfect cell and three of the defect's structures in DD-RSH-CAM, on the same lattice. The perfect cell's atoms moved by up to 0.03 Å, which gained 0.94 eV, and the defect's structures were given the same moves beforehand. The valence-band top is the perfect cell's highest level, moved by r²SCAN's step from its k-point to the true top. The gap of 6.41 eV is DD-RSH-CAM's by our DFT code on r²SCAN's structure, plus the 0.30 eV by which relaxing widened it at the cell's k-point. DD-RSH-CAM's share of exact exchange falls from 100% at short range to 25% at long range, which is the inverse of the crystal's electronic permittivity, and is half way between at 0.3 Å. Where a band edge is made of d levels whose shell isn't full, DD-RSH-CAM's gap can be far too wide: by 1 to 3 eV in the monoxides from MnO to NiO (Liu et al., 2020, J. Phys.: Condens. Matter 32, 015502). In our tests it is 0.7 eV too wide in TiO₂, whose shell is empty, and in LiCoO₂, whose cobalt has no moment, it is 6.5 eV where HSE06 gives 4.2. Our DFT code then relaxed each of VASP's DD-RSH-CAM supercells further, with its own PAW files, starting from VASP's spins, and sought no other spin. The hybrid's structures, energies and forces, the potentials for its size corrections and the perfect cell's moves, gain and levels are all our DFT code's. VASP's runs give only the shapes and heights of the defect's orbitals, which decide whether a state counts, and the atoms' shares of the spin.", "With r²SCAN, VASP also relaxed the states that are stable or nearly so in a larger supercell, of 96 atoms whose images lie 11.9 Å apart, and corrected them likewise. That changed their energies by −0.04 eV at +1 and 0.00 eV at 0. DD-RSH-CAM wasn't run in that cell, and its energies at those charges are given the same changes.", "As the Fermi level rises through the gap, the defect's charge goes from +1 to 0. (+1/0) lies 3.57 eV above the valence-band top and 2.84 eV below the conduction-band bottom. No negative state was found to be stable in the gap.", "Counting from the valence-band top, the study from r²SCAN's energies, in HSE06's gap of 4.5 eV, has (+1/0) at 3.52 eV. That puts (+1/0) 0.97 eV below HSE06's conduction-band bottom.", "At a charge of +1, it has 1 O at 0.97 Å. At a charge of 0, with one unpaired electron and 96% of the atoms' spin on one V, it has 1 O at 0.96 Å.", "At a charge of 0 the defect can capture a hole from the valence-band top, which frees 3.57 eV. The atoms then move, and give 1.44 eV to phonons, so the emission peaks at 2.13 eV. Of that relaxation, 0.38 eV is the correction for the cell's size, mostly for the ions' polarisation beyond it. The motion and its forces are only those within the cell. By the forces that set off that motion, the phonons' mean energy is 89 meV, and so the Huang–Rhys factor is 16. That makes the band 0.84 eV wide at half its height in the cold, and 0.87 eV at 300 K. The two states' parabolas cross 0.79 eV up, which is the classical barrier to capture without light. Any error in DD-RSH-CAM's gap passes into these energies. Stiff modes rule the phonons' mean energy, so the Huang–Rhys factor is a lower bound. This hybrid's light wasn't checked against measurement.", "The remaining notes are on the crystal's structure and ground state.", "Only estimates put some other structures of this formula higher, so one may still be lower. They rest on stored DFT results in our DFT code's r²SCAN and our DFT code's r²SCAN+rVV10, shifted by a fit to the scale of our DFT code's r²SCAN. Only the shift depends on structures that a learned potential relaxed."]}, "run_times": {"this_property": ["Our DFT code, r²SCAN DFPT permittivity and Born charges with their ground state (12 atoms, 4×4×4 k-mesh, further k-points of its own for the field's response): 10 s on 4 vCPUs (Intel Xeon 6975P-C).", "Our DFT code, RPA@r²SCAN dielectric matrix at one q-point with its ground state (12 atoms, 4 k-points, 666 empty bands, 150 eV screening cutoff): 7 s on 16 vCPUs (AMD EPYC).", "Our DFT code, DD-RSH-CAM single point (12 atoms, 32 k-points): 12 s on 16 vCPUs (AMD EPYC).", "Our DFT code, DD-RSH-CAM's screened stand-in single point with band energies (12 atoms, 32 k-points, bands at 1 k-point): 15 s on 16 vCPUs (AMD EPYC).", "Our DFT code, r²SCAN single point (12 atoms, 4×4×4 k-mesh): 3 s on 4 vCPUs (Intel Xeon 6975P-C).", "Our DFT code, HSE06 single point with band energies (12 atoms, 32 k-points, bands at 1 k-point): 10 s on 16 vCPUs (AMD EPYC 9R45).", "Our DFT code, r²SCAN single point with band energies (12 atoms, 5×5×5 k-mesh, bands at 4 k-points): 7 s on 4 vCPUs (Intel Xeon 6975P-C).", "Our DFT code, r²SCAN DFPT Γ-point phonons, permittivity and Born charges with their ground state (12 atoms, 4×4×4 k-mesh, further k-points of its own for the field's response): 44 s on 4 vCPUs (Intel Xeon).", "pydefect, finite-size charge corrections, 19 runs: 2 to 4 s each on 4 vCPUs, summing to 53 s.", "Our DFT code, DD-RSH-CAM single point of a supercell, 2 runs (1 k-point): 70 s (48 atoms) and 84 s (49 atoms) on 4 vCPUs (Intel Xeon).", "Our DFT code, DD-RSH-CAM further relaxation of a supercell's atoms, 4 runs (1 k-point): from 3.5 min (48 atoms, 3 steps) to 21 min (49 atoms, spin-polarised, 4 steps) on 4 vCPUs (Intel Xeon), summing to 39 min.", "Its runs, timed or not, include those on the perfect crystal, and the semilocal search for the defect's structures."]}}